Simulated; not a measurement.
{"material": "amorphous SiO₂/largely crystalline HfO₂ with an oxide layer of 75% V and 25% Ca", "family": "dipole layers between amorphous silica and largely crystalline hafnia", "design": {"dopant": "Ca", "codopant": "V", "share": 75}, "added_cations_1e14_per_cm2": {"Ca": 1.81, "V": 5.44}, "method": "Learned potentials made this structure. NEP89 quenched the two films, and PET-MAD relaxed them, and then, with every mass set to 25 u, melted the middle of the stack at 5000 K, held it at 3200 K for 4.5 ps, cooled it to 1400 K in 9 ps and then to 100 K, and relaxed it. r²SCAN at 500 eV (PAW, Γ point, dipole correction) then relaxed it for up to 12 steps, towards 0.12 eV/Å. Atoms tagged 0 stayed where the potentials put them, and those tagged 2 moved as one body. The undoped stacks' and crystalline oxides' values were calculated beforehand in the DFT code, with the same PAW files. A threshold shift is the vacuum step of a blank, which is the same stack with a layer of HfO₂, less this stack's.", "check_against_measurements": "This method missed its check: for six elements, differences between mean shifts were 0.32 V off, where 0.25 was allowed and predicting no change gives 0.44. That supports a large change's direction, and not its size. The other quantities are unchecked. No measured shift was compared for Ca. No measured shift was compared for V.", "limits": "There is no silicon channel, gate metal or fixed charge, and the layer was put at the interface by hand. The potentials have no explicit long-range electrostatics. PET-MAD's energies favour large dipoles more than r²SCAN's do, so it probably exaggerates differences between layers. The slab's free faces can set its gap. The melt's height is fixed by an assumed volume for each oxide, which the added thickness mostly repeats.", "note": "This is one small glass. Its step scatters from glass to glass by 0.6 to 1.2 V, depending on the layer, so only the mean of many is a prediction. A state's shares are as the DFT code divides it among the atoms, and another division would give other shares.", "zero_of_the_shifts": "The blank only adds HfO₂ to HfO₂, which should shift nothing, yet its vacuum step lies 0.26 ± 0.05 V from that of the stack with no layer, for an unknown cause. So the zero of these shifts is unsure by about that much, and those from the blank were mostly more negative than the measured ones.", "threshold_shift_of_all_cells_V": {"mean": -0.392, "standard_error": 0.072, "cells": 125, "mean_from_the_stack_with_no_layer": -0.116}, "r2SCAN": {"vacuum_step_hafnia_less_silica_eV": -1.429, "slab_gap_eV": 1.645, "highest_filled_state_shares": {"Si": 0.04, "O": 0.94, "Hf": 0.0, "Ca": 0.01, "V": 0.0}, "lowest_empty_state_shares": {"Si": 0.0, "O": 0.24, "Hf": 0.03, "Ca": 0.0, "V": 0.73}, "threshold_shift_V": 0.578, "largest_force_left_eV_per_angstrom": 0.274, "dopants": {"Ca": {"effective_coordination_number": 4.1, "oxygen_bond_angstrom": 2.329, "share_of_its_oxygens_on_Si": 0.25, "share_of_its_oxygens_on_Hf": 0.38}, "V": {"effective_coordination_number": 3.81, "oxygen_bond_angstrom": 1.726, "share_of_its_oxygens_on_Si": 0.18, "share_of_its_oxygens_on_Hf": 0.5}}, "Si_O_Si_bridges": 45, "oxygens_on_one_Si": 6, "O_O_bonds": 0}, "structure_from_the_learned_potentials": {"cell_angstrom": [10.5, 10.5, 30.0], "elements": "Si O Si O O O O O O Si O O O O Si Si O Si O Si O O O O Si O Si Si O O Si O O Si Si Si O O O Si O Si O O O Si Si Si Si O O O O O O O O O O O Si Si O O Si O O Si O O O O O O O Hf Hf O O Hf O O O Hf O O Hf O Hf O O Hf O Hf O O Hf Hf O O Hf O O Hf O O O O Hf Hf Hf O O O O O Hf O Hf O O O O O O O O Hf Hf O O O Hf Hf Hf O O O O O O Hf Hf O O O Ca O V O V O O V O O V O O V O O Ca O O V O O O", "tags": "0001010000110101000111100111100111110110010100100001100100011101111000111121211111212121212121111122121121212222111221222221121112212212122212221111111111111111111111111", "positions_angstrom": [[9.522, 5.212, 6.596], [1.116, 10.161, 7.807], [8.882, 2.516, 6.59], [2.487, 9.36, 11.934], [2.77, 6.05, 5.764], [8.206, 3.332, 12.413], [8.828, 3.955, 5.813], [6.67, 3.954, 9.162], [2.35, 8.626, 5.882], [1.227, 9.735, 6.217], [0.593, 7.734, 12.844], [9.525, 5.617, 12.643], [7.623, 1.512, 6.323], [4.16, 8.351, 10.165], [9.323, 7.994, 6.536], [3.386, 4.429, 9.331], [2.025, 3.406, 5.502], [4.542, 7.228, 9.047], [2.175, 1.933, 7.552], [2.746, 9.162, 10.35], [8.54, 1.309, 10.641], [0.969, 1.853, 9.838], [2.583, 2.175, 12.008], [5.944, 7.46, 8.228], [6.15, 8.318, 6.848], [4.883, 1.068, 13.663], [9.735, 7.174, 12.204], [10.443, 8.206, 9.529], [2.802, 0.094, 9.579], [8.635, 5.38, 7.964], [1.447, 2.0, 6.095], [7.342, 9.464, 10.74], [6.164, 2.214, 11.088], [7.055, 8.442, 12.019], [9.412, 4.233, 11.834], [1.5, 2.87, 11.018], [1.71, 0.561, 5.374], [4.254, 3.107, 9.598], [6.19, 9.262, 13.173], [3.375, 7.465, 6.332], [9.518, 6.581, 5.754], [7.608, 1.968, 11.802], [7.717, 8.217, 6.428], [4.269, 5.76, 9.748], [3.365, 7.484, 7.958], [2.111, 4.739, 6.478], [2.065, 8.351, 13.156], [8.258, 4.146, 8.939], [6.875, 0.624, 7.489], [3.033, 4.495, 7.773], [9.944, 7.774, 8.042], [7.472, 0.985, 13.039], [0.284, 3.384, 11.938], [5.924, 9.937, 6.941], [8.842, 2.826, 8.187], [9.901, 9.679, 9.96], [4.935, 7.755, 5.877], [0.576, 4.932, 6.976], [10.242, 9.147, 5.848], [1.541, 8.232, 9.757], [8.433, 10.342, 9.937], [5.784, 2.667, 9.587], [5.98, 1.523, 8.481], [9.818, 7.151, 10.578], [6.274, 0.24, 13.81], [9.064, 4.432, 10.278], [6.318, 7.121, 11.596], [1.67, 0.915, 8.705], [10.326, 1.927, 6.218], [8.086, 10.448, 8.334], [2.115, 4.231, 10.308], [5.063, 0.231, 17.154], [4.908, 1.169, 20.954], [1.035, 10.452, 17.143], [1.402, 4.703, 24.621], [1.467, 10.477, 19.279], [8.407, 6.148, 23.091], [10.364, 8.003, 15.998], [1.338, 8.994, 20.7], [1.658, 5.261, 19.129], [8.289, 5.205, 17.09], [6.703, 4.961, 14.923], [6.65, 2.312, 22.615], [10.226, 7.695, 20.353], [1.395, 2.259, 24.559], [8.419, 8.921, 20.967], [3.151, 3.555, 24.198], [1.527, 3.781, 20.66], [6.652, 3.562, 24.202], [3.104, 9.281, 18.932], [4.905, 9.953, 24.618], [3.188, 2.61, 20.489], [10.149, 7.555, 22.6], [3.102, 7.864, 20.466], [10.152, 4.588, 19.171], [9.921, 9.624, 19.149], [10.139, 6.424, 17.19], [4.787, 10.476, 19.242], [6.655, 10.282, 22.805], [8.408, 9.96, 24.616], [6.584, 2.585, 20.445], [3.155, 5.026, 22.806], [1.348, 1.233, 20.932], [6.565, 7.785, 20.546], [10.151, 10.281, 22.794], [6.351, 2.706, 16.402], [3.15, 2.305, 22.61], [3.244, 3.946, 18.732], [4.905, 0.896, 23.096], [10.155, 8.808, 24.184], [1.403, 0.893, 23.083], [10.144, 2.309, 22.604], [3.342, 6.484, 19.024], [2.845, 2.566, 14.821], [8.393, 6.388, 21.002], [8.403, 2.267, 24.567], [4.905, 6.144, 23.094], [6.844, 9.433, 19.142], [3.156, 8.807, 24.188], [6.665, 7.56, 22.609], [3.158, 7.553, 22.605], [3.157, 10.278, 22.797], [4.899, 4.705, 24.626], [1.22, 5.191, 17.064], [1.379, 6.421, 20.943], [1.404, 7.512, 24.553], [6.633, 3.987, 18.914], [10.276, 2.814, 20.464], [8.198, 5.23, 19.309], [8.414, 7.516, 24.566], [6.654, 5.032, 22.812], [6.291, 1.437, 18.83], [8.403, 0.9, 23.089], [1.404, 6.139, 23.087], [4.926, 5.198, 19.242], [4.898, 2.262, 24.571], [8.993, 7.091, 18.719], [4.91, 7.512, 24.564], [8.404, 4.71, 24.623], [10.154, 5.026, 22.802], [4.881, 8.944, 20.651], [6.66, 8.81, 24.194], [10.15, 3.556, 24.194], [1.406, 9.953, 24.608], [3.13, 1.247, 19.038], [5.168, 5.143, 17.031], [4.676, 6.087, 12.476], [3.134, 7.249, 13.481], [9.902, 1.229, 17.074], [8.526, 8.125, 12.69], [6.698, 4.546, 16.445], [6.813, 0.27, 15.366], [4.926, 6.428, 21.003], [3.695, 2.406, 13.407], [9.856, 2.62, 16.349], [8.387, 3.576, 20.681], [0.554, 9.548, 15.698], [4.894, 3.733, 20.725], [8.349, 1.038, 20.73], [8.36, 10.093, 19.729], [0.055, 1.692, 18.752], [6.491, 6.517, 19.042], [3.115, 4.185, 16.332], [0.85, 7.164, 18.648], [4.416, 3.868, 13.187], [6.495, 1.075, 16.904], [1.731, 9.396, 14.45], [8.292, 0.726, 17.561], [9.844, 0.138, 15.371]]}, "structure_after_r2SCAN": {"cell_angstrom": [10.5, 10.5, 30.0], "elements": "Si O Si O O O O O O Si O O O O Si Si O Si O Si O O O O Si O Si Si O O Si O O Si Si Si O O O Si O Si O O O Si Si Si Si O O O O O O O O O O O Si Si O O Si O O Si O O O O O O O Hf Hf O O Hf O O O Hf O O Hf O Hf O O Hf O Hf O O Hf Hf O O Hf O O Hf O O O O Hf Hf Hf O O O O O Hf O Hf O O O O O O O O Hf Hf O O O Hf Hf Hf O O O O O O Hf Hf O O O Ca O V O V O O V O O V O O V O O Ca O O V O O O", "tags": "0001010000110101000111100111100111110110010100100001100100011101111000111121211111212121212121111122121121212222111221222221121112212212122212221111111111111111111111111", "positions_angstrom": [[9.522, 5.212, 6.596], [1.116, 10.161, 7.807], [8.882, 2.516, 6.59], [2.484, 9.234, 11.929], [2.77, 6.05, 5.764], [8.209, 3.173, 12.464], [8.828, 3.955, 5.813], [6.67, 3.954, 9.162], [2.35, 8.626, 5.882], [1.227, 9.735, 6.217], [0.536, 7.6, 12.774], [9.418, 5.531, 12.641], [7.623, 1.512, 6.323], [4.182, 8.393, 10.122], [9.323, 7.994, 6.536], [3.369, 4.436, 9.33], [2.025, 3.406, 5.502], [4.542, 7.228, 9.047], [2.175, 1.933, 7.552], [2.742, 9.132, 10.336], [8.46, 1.175, 10.688], [0.893, 1.849, 9.79], [2.514, 2.077, 11.908], [5.944, 7.46, 8.228], [6.15, 8.318, 6.848], [4.661, 0.847, 13.558], [9.668, 7.063, 12.138], [10.443, 8.152, 9.531], [2.763, 0.099, 9.624], [8.635, 5.38, 7.964], [1.447, 2.0, 6.095], [7.272, 9.298, 10.615], [6.125, 2.237, 11.085], [6.966, 8.267, 11.87], [9.36, 4.124, 11.859], [1.441, 2.849, 10.963], [1.71, 0.561, 5.374], [4.24, 3.114, 9.588], [6.024, 9.072, 12.968], [3.375, 7.465, 6.332], [9.518, 6.581, 5.754], [7.525, 1.862, 11.82], [7.717, 8.217, 6.428], [4.233, 5.765, 9.737], [3.365, 7.484, 7.958], [2.111, 4.739, 6.478], [2.028, 8.178, 13.088], [8.258, 4.146, 8.939], [6.875, 0.624, 7.489], [3.033, 4.495, 7.773], [9.944, 7.774, 8.042], [7.256, 0.86, 13.016], [0.272, 3.348, 11.949], [5.924, 9.937, 6.941], [8.842, 2.826, 8.187], [9.868, 9.597, 10.003], [4.935, 7.755, 5.877], [0.576, 4.932, 6.976], [10.242, 9.147, 5.848], [1.54, 8.198, 9.742], [8.392, 10.24, 9.927], [5.77, 2.677, 9.572], [5.98, 1.523, 8.481], [9.822, 7.038, 10.524], [6.058, 0.016, 13.671], [9.026, 4.353, 10.311], [6.255, 6.912, 11.506], [1.67, 0.915, 8.705], [10.326, 1.927, 6.218], [8.086, 10.448, 8.334], [2.081, 4.206, 10.288], [4.549, 0.23, 16.728], [4.457, 1.02, 20.508], [0.623, 10.277, 16.806], [0.936, 4.559, 24.173], [1.013, 10.329, 18.895], [7.941, 6.004, 22.643], [9.988, 7.903, 15.598], [0.871, 8.833, 20.28], [1.206, 5.095, 18.661], [7.808, 5.044, 16.646], [6.298, 4.89, 14.443], [6.184, 2.169, 22.167], [9.755, 7.551, 19.914], [0.929, 2.116, 24.111], [7.935, 8.773, 20.494], [2.685, 3.412, 23.75], [1.074, 3.64, 20.21], [6.186, 3.419, 23.754], [2.644, 9.121, 18.513], [4.439, 9.81, 24.17], [2.731, 2.472, 20.05], [9.683, 7.411, 22.152], [2.64, 7.695, 20.018], [9.693, 4.413, 18.71], [9.46, 9.455, 18.713], [9.711, 6.294, 16.747], [4.317, 10.316, 18.815], [6.189, 10.138, 22.357], [7.942, 9.816, 24.168], [6.14, 2.441, 20.027], [2.689, 4.883, 22.358], [0.888, 1.103, 20.516], [6.114, 7.632, 20.082], [9.686, 10.138, 22.346], [6.055, 2.535, 15.939], [2.684, 2.162, 22.162], [2.799, 3.788, 18.278], [4.439, 0.753, 22.648], [9.689, 8.665, 23.736], [0.937, 0.75, 22.635], [9.678, 2.165, 22.156], [2.89, 6.323, 18.574], [2.38, 2.012, 14.738], [7.923, 6.232, 20.553], [7.937, 2.123, 24.119], [4.439, 6.001, 22.646], [6.386, 9.247, 18.643], [2.69, 8.664, 23.74], [6.199, 7.417, 22.161], [2.692, 7.41, 22.157], [2.691, 10.134, 22.349], [4.433, 4.562, 24.178], [0.774, 5.045, 16.609], [0.913, 6.269, 20.488], [0.938, 7.368, 24.106], [6.18, 3.812, 18.485], [9.827, 2.672, 20.019], [7.747, 5.064, 18.867], [7.949, 7.373, 24.118], [6.188, 4.889, 22.364], [5.902, 1.238, 18.431], [7.937, 0.757, 22.641], [0.938, 5.996, 22.639], [4.47, 5.034, 18.797], [4.432, 2.119, 24.124], [8.543, 6.919, 18.275], [4.444, 7.369, 24.116], [7.938, 4.567, 24.175], [9.688, 4.883, 22.354], [4.432, 8.786, 20.204], [6.194, 8.666, 23.746], [9.684, 3.413, 23.746], [0.94, 9.81, 24.161], [2.674, 1.083, 18.631], [4.755, 4.935, 16.571], [4.799, 5.87, 12.744], [3.057, 7.035, 13.421], [9.483, 1.072, 16.648], [8.438, 8.01, 12.582], [6.279, 4.388, 15.967], [6.536, -0.112, 15.227], [4.468, 6.274, 20.549], [3.398, 2.126, 13.45], [9.376, 2.477, 15.956], [7.934, 3.427, 20.26], [0.249, 9.417, 15.349], [4.439, 3.583, 20.291], [7.903, 0.875, 20.281], [7.89, 9.956, 19.235], [-0.343, 1.542, 18.327], [6.037, 6.353, 18.587], [2.665, 4.037, 15.786], [0.4, 7.012, 18.202], [3.946, 3.703, 13.624], [6.065, 0.933, 16.571], [1.646, 9.219, 14.359], [7.916, 0.568, 17.232], [9.576, 0.043, 14.939]]}, "run_times": ["melt and quench of 2 cells with the learned potential PET-MAD, 64 runs (169 atoms): 3,159 to 12,857 s each on 4 vCPUs (AMD EPYC, Intel Xeon).", "r²SCAN relaxation, 128 runs (169 atoms): 112 to 1,063 s each on 16 vCPUs (AMD EPYC, Intel Xeon).", "HSE06 single point, 4 runs (169 atoms): 953 to 1,256 s each on 16 vCPUs (AMD EPYC, Intel Xeon)."]}